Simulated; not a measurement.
{"formula": "BiMgVO5", "space_group": "P2_1/c", "property": "point defect", "of": {"defect": "interstitial H"}, "method": {"name": "r²SCAN supercell at one k-point, searched from several starting structures in PBEsol, corrected for its size, and set against HSE06's band edges", "program": "VASP 6.6.1, with our DFT code for the band edges and the permittivity, and pydefect 0.10.1 for the correction"}, "notes": ["Charges from +1 to −1 were calculated, in a supercell of 96 atoms whose images lie 10.4 Å apart. There, at one mean-value k-point, away from Γ, VASP relaxed eleven defect structures with PBEsol, and then, with r²SCAN, the best at each charge that the defect held. A relaxation stops, often at its first step in the second functional, once it is predicted to gain under 4 meV more in the first or 8 meV in the second, and that gain is counted. One that runs out of steps may have up to 50 meV left. The size correction (after Kumagai and Oba) uses a static permittivity of 9 to 22 by axis.", "The remaining notes are on the crystal's structure and ground state.", "With spin–orbit coupling a gap in r²SCAN is usually too narrow, so it needn't be nearer the real one than the gap without."], "caution": "The crystal's structure or ground state is in some doubt; see the notes after the results.", "values": {"host_band_gap_eV": 4.4, "stable_charges": [1, 0, -1], "transition_levels": [{"charges": "+1/0", "above_valence_band_eV": 3.21, "below_conduction_band_eV": 1.19}, {"charges": "0/-1", "above_valence_band_eV": 3.88, "below_conduction_band_eV": 0.52}], "formation_energy_with_fermi_level_at_valence_band_top_eV": {"+1": -1.75, "0": 1.45, "-1": 5.33}, "formation_energy_with_fermi_level_in_mid_gap_eV": 0.44, "growth_for_these_energies": {"favours_the_defect": "most", "chemical_potentials_from_elements_at_0_K_eV": {"H": -0.71}, "in_equilibrium_with": ["H₂ gas at 1000 K and 1 bar"]}, "unpaired_electrons": {"+1": 0, "0": 1, "-1": 0}, "capture_of_a_carrier": {"charge_before": 0, "captures": "hole", "zero_phonon_line_eV": 3.21, "relaxation_energy_eV": 1.15, "mean_phonon_energy_meV": 77, "huang_rhys_factor": 14.9, "classical_barrier_to_nonradiative_capture_eV": 0.92, "emission_peak_if_radiative_eV": 2.06, "emission_width_at_300_K_eV": 0.74}}, "structure": {"cell": {"a": 5.31, "b": 11.605, "c": 7.847, "beta": 113.03}, "sites": [["Bi", "4e", 0.0656, 0.0947, 0.1796], ["Mg", "4e", 0.4491, 0.079, 0.8236], ["V", "4e", 0.1897, 0.6492, 0.9732], ["O", "4e", 0.1493, 0.1729, 0.6311], ["O", "4e", 0.2373, 0.0261, 0.9837], ["O", "4e", 0.2569, 0.5731, 0.1741], ["O", "4e", 0.2958, 0.5699, 0.8261], ["O", "4e", 0.3261, 0.7145, 0.5155]], "relaxed_in": "r²SCAN", "starting_structure": "a calculated one from the Materials Project"}, "ground_state": {"method": "r²SCAN", "program": "our DFT code", "energy_above_hull_meV_per_atom": 0, "magnetic_order": "none"}, "notes_on_the_results": {"notes": ["Aligned by the mean electrostatic potential, HSE06's valence-band top lies 0.50 eV below r²SCAN's, and its conduction-band bottom 0.45 eV above r²SCAN's, whose gap is 3.44 eV with the supercell's settings. These values leave out spin–orbit coupling, which narrows the ground state's gap by 0.11 eV. Unless it is said below, a deep level stays put while those edges move, so its depth changes by that edge's shift.", "At a charge of +1, it has 1 O at 1.06 Å. At a charge of 0, with one unpaired electron and 84% of the atoms' spin on one V, it has 1 O at 1.01 Å. At a charge of −1, it has 1 V at 1.82 Å and 1 Bi at 2.02 Å.", "At a charge of 0 the defect can capture a hole from the valence-band top, which frees 3.21 eV. The atoms then move, by 2.9 amu^½ Å in mass-weighted distance, and give 1.15 eV to phonons, so the emission peaks at 2.06 eV. Of that relaxation, 0.29 eV is the correction for the cell's size, mostly for the ions' polarisation beyond it. The motion and its forces are only those within the cell. By the forces that set off that motion, the phonons' mean energy is 77 meV, and so the Huang–Rhys factor is 15. That makes the band 0.70 eV wide at half its height in the cold, and 0.74 eV at 300 K. The two states' parabolas cross 0.92 eV up, which is the classical barrier to capture without light. Any error in HSE06's gap passes into these energies. Stiff modes rule the phonons' mean energy, so the Huang–Rhys factor is a lower bound. The hole is taken from its band's edge, though by this method it first traps itself in this crystal, by 0.47 eV, which would lower the zero-phonon line by as much. In our tests in GaN, this method's emission peaks were 0.15 to 0.9 eV too low.", "H₂ is taken as no richer than at 1000 K and 1 bar, and all else is at 0 K. Steam and hydrogen's other gaseous compounds are counted only as solids at 0 K, so in a crystal that hydrogen reduces easily the true formation energy is higher. With the Fermi level less than 1.75 eV above the valence-band top its energy is below zero, so it would form until it had pushed the Fermi level back.", "By this method, the last electron at a charge of −1 is bound hardly more deeply, if at all, than one that traps itself in the perfect crystal, which gains 0.79 eV with its self-interaction avoided. So it may belong or pass to the host, and that charge may not be stable. Only its likeliest places were calculated, so a lower one may have been missed. Only the nearest neighbours are listed, so longer bonds may be left out. In such a compound of Bi and V, HSE06's gap may be too wide as well as too narrow, and the levels' depths err with it. The edges' error also passes into the formation energies of charged states, and of those with a shallow or localised carrier.", "The remaining notes are on the crystal's structure and ground state.", "Learned potentials relaxed some other structures of this formula and put them higher, and DFT didn't calculate them, so one may still be lower.", "The ground state's band edges weren't searched for again with spin–orbit coupling, so its gap with that may be too wide.", "Without spin–orbit coupling, a wide gap in r²SCAN of an oxide of Bi is typically within about 10% of the measured edge of absorption."], "on_the_method": {"known_error": "This sort of defect wasn't checked systematically, but donors' levels deeper than 0.1 eV were 0.4 eV from measured ones on average, and anion vacancies' 0.6 eV; formation energies were 0.5 eV off for Schottky and Frenkel pairs, nearly all in halides, and a like calculation of neutral oxygen vacancies was 0.8 eV off."}}, "run_times": {"this_property": ["Our DFT code, r²SCAN single point (32 atoms, 24 k-points): 20 s on 4 vCPUs (AMD EPYC).", "Our DFT code, HSE06 single point with band energies (32 atoms, 12 k-points, bands at 5 k-points): 3.6 min on 16 vCPUs (AMD EPYC).", "Our DFT code, r²SCAN single point with band energies (32 atoms, 48 k-points, bands at 4 k-points): 12 s on 16 vCPUs (AMD EPYC).", "Our DFT code, r²SCAN DFPT Γ-point phonons, permittivity and Born charges with their ground state (32 atoms, 24 k-points, further k-points of its own for the field's response): 99 s on 16 vCPUs (AMD EPYC).", "pydefect, finite-size charge corrections, 13 runs: 2 s each on 4 vCPUs (Intel Xeon), summing to 26 s.", "Its runs, timed or not, include those on the perfect crystal, and any on an element, but not those behind its hull of competing phases."]}}